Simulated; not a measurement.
{"formula": "Ba3SnTeS4", "space_group": "Cmcm", "property": "point defect", "of": {"defect": "S on Te's site"}, "method": {"name": "HSE06 supercell at one k-point, with the atoms held where r²SCAN+rVV10 left them after a search in PBEsol, and corrected for its size", "program": "VASP 6.6.1, with our DFT code for the band gap and the permittivities, and pydefect 0.10.1 for the correction"}, "notes": ["Charges from +2 to −2 were calculated, in a supercell of 54 atoms whose images lie 9.8 Å apart. There, at one mean-value k-point, away from Γ, VASP relaxed 15 defect structures with PBEsol, and then, with r²SCAN+rVV10, the best at each charge that the defect held. A relaxation stops, often at its first step in the second functional, once it is predicted to gain under 4 meV more in the first or 8 meV in the second, and that gain is counted. One that runs out of steps may have up to 50 meV left. The size correction (after Kumagai and Oba) uses a static permittivity of 13 to 27 by axis.", "An electron that might trap itself beside it wasn't sought.", "The remaining notes are on the crystal's structure and ground state.", "The gap in r²SCAN+rVV10 is typically 20 to 30% too narrow, by our tests.", "With spin–orbit coupling a gap in r²SCAN+rVV10 is usually too narrow, so it needn't be nearer the real one than the gap without."], "caution": "Some of these results are doubtful; see the notes after them.", "values": {"stable_charges": null, "transition_levels": null}, "structure": {"cell": {"a": 6.968, "b": 16.442, "c": 9.795}, "sites": [["Ba", "4c", 0, 0.0498, 0.25], ["Ba", "8f", 0, 0.3456, 0.0164], ["Sn", "4c", 0, 0.8162, 0.25], ["Te", "4c", 0, 0.504, 0.25], ["S", "8f", 0, 0.1068, 0.5475], ["S", "8g", 0.2264, 0.2313, 0.25]], "relaxed_in": "r²SCAN+rVV10", "starting_structure": "a calculated one from the Open Quantum Materials Database"}, "ground_state": {"method": "r²SCAN+rVV10", "program": "our DFT code", "energy_above_hull_meV_per_atom": 10, "magnetic_order": "none"}, "notes_on_the_results": {"notes": ["VASP then ran HSE06 on four of the defect's structures and on the perfect cell, with the atoms held. Those are the states that were stable in r²SCAN or might become so, and the hybrid hasn't tested any other charge. The valence-band top is the perfect cell's highest level, moved by r²SCAN's step from its k-point to the true top, and the gap of 2.8 eV is HSE06's by our DFT code. These values leave out spin–orbit coupling, which narrows the ground state's gap by 0.13 eV.", "Its levels in HSE06 aren't settled, since the study in r²SCAN, with self-interaction taken out, traps a hole on it, and the hybrid binds it less than that study does, and by under 0.6 eV if at all, on a structure from that study.", "Counting from the valence-band top, the study from r²SCAN+rVV10's energies, in the same gap, has (+1/0) at 0.38 eV. That study's energy at a charge of +1 isn't plain r²SCAN's, whose self-interaction tends to spread a carrier. The trapped hole's energy is taken from its orbital, as calculated in the same structure without that carrier. Not all of that study's levels are settled.", "These further numbers aren't settled. By HSE06's own states, at +1, 0, −1 and −2, (+1/0) lies 0.20 eV above the valence-band top."], "on_the_method": {"known_error": "This sort of defect wasn't checked systematically, but donors' levels deeper than 0.1 eV were 0.3 eV from measured ones on average, and anion vacancies' 0.5 eV."}}, "run_times": {"this_property": ["Our DFT code, r²SCAN single point, 2 runs (18 atoms): 21 s (72 k-points) and 22 s (24 k-points) on 4 vCPUs (AMD EPYC).", "Our DFT code, r²SCAN single point with band energies (18 atoms, 24 k-points, bands at 49 k-points): 18 s on 16 vCPUs (AMD EPYC).", "Our DFT code, r²SCAN single point with band energies (18 atoms, 24 k-points, bands at 8 k-points): 21 s on 4 vCPUs (AMD EPYC).", "Our DFT code, HSE06 single point (18 atoms, 32 k-points): 1.9 min on 32 vCPUs (Intel Xeon).", "Our DFT code, r²SCAN single point with band energies (18 atoms, 45 k-points, bands at 4 k-points): 22 s on 4 vCPUs (Intel Xeon).", "Our DFT code, r²SCAN DFPT Γ-point phonons, permittivity and Born charges with their ground state (18 atoms, 36 k-points, further k-points of its own for the field's response): 56 s on 16 vCPUs (AMD EPYC).", "Our DFT code, r²SCAN DFPT Γ-point phonons with their ground state (18 atoms, 120 k-points): 73 s on 16 vCPUs (AMD EPYC).", "pydefect, finite-size charge corrections, 24 runs: 2 to 7 s each on 4 vCPUs, summing to 86 s.", "Its runs, timed or not, include those on the perfect crystal, and the semilocal search for the defect's structures."]}}